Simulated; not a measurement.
{"formula": "Sc4Pd2ZnGa", "space_group": "R-3m", "property": "relaxed structure and formation energy", "method": {"name": "r²SCAN", "program": "dft", "known_error": "On alloys and other crystals with few anions or none in our tests, it missed measured formation enthalpies by 0.05 eV per atom and volumes by 1.5% on average. Its competing phases and elements may have used any of our builds. Put on one zero, their energies agreed within 0.13 meV per atom in nine of ten, but about one magnetic run in fifty ended in another state."}, "notes": ["A learned potential took the relaxation's first steps, and DFT finished it. No distortion of lower symmetry was looked for, except any that an order of spins or orbitals brings, so the crystal may be unstable against one.", "The hull is built from a list of measured and predicted phases of these elements, in the same method. Most of those were relaxed by a learned potential and then loosely by DFT, which in a few left the potential's cell as it was.", "In our tests the cohesive energies of 22 transition metals missed by 0.4 eV per atom on average, and a compound carries its elements' errors in proportion.", "The states at the Fermi level are averaged over about 0.1 eV.", "A label such as Sc1 counts that element's sites, in the structure's order.", "Our list of phases has no other structure of this formula, so none was compared."], "values": {"formation_energy_eV_per_atom": -0.712, "energy_above_hull_meV_per_atom": 23, "cohesive_energy_eV_per_atom": 4.29, "band_gap_eV": 0.0, "states_at_fermi_level_per_eV_per_atom": 0.6, "unenhanced_sommerfeld_coefficient_mJ_per_K2_per_mol_of_atoms": 1.42, "density_g_per_cm3": 5.99, "volume_Å3_per_atom": 18.29, "magnetic_order": "none", "dimensions_of_bonding": 3, "is_polar": false, "nearest_neighbours_Å": {"Sc–Pd": 2.86, "Sc–Zn": 2.87, "Sc–Ga": 2.88}, "neighbours": {"Sc1": "1 Zn at 2.87 Å, 4 Pd (3 at 2.87 and 1 at 2.90 Å), 3 Ga at 2.88 Å and 6 Sc (3 at 3.32 and 3 at 3.33 Å)", "Sc2": "4 Pd (1 at 2.86 and 3 at 2.87 Å), 3 Zn at 2.87 Å, 1 Ga at 2.89 Å and 6 Sc (3 at 3.31 and 3 at 3.32 Å)", "Pd": "8 Sc (1 at 2.86, 6 at 2.87 and 1 at 2.90 Å), 3 Zn at 3.31 Å and 3 Ga at 3.33 Å", "Zn": "8 Sc at 2.87 Å and 6 Pd at 3.31 Å", "Ga": "8 Sc (6 at 2.88 and 2 at 2.89 Å) and 6 Pd at 3.33 Å"}, "lowest_mixture_of_other_formulas": [{"formula": "Sc3Pd2Zn", "space_group": "P4/mmm", "share_of_atoms": 0.5, "formation_energy_eV_per_atom": -0.746, "structure_is_from": "OQMD"}, {"formula": "Sc3Ga2", "space_group": "I4/mcm", "share_of_atoms": 0.208, "formation_energy_eV_per_atom": -0.643, "structure_is_from": "the Materials Project"}, {"formula": "ScPd", "space_group": "Pm-3m", "share_of_atoms": 0.167, "formation_energy_eV_per_atom": -0.908, "structure_is_from": "the Materials Project"}, {"formula": "ScZnGa", "space_group": "P6_3mc", "share_of_atoms": 0.125, "formation_energy_eV_per_atom": -0.617, "structure_is_from": "our own calculations"}], "energy_above_that_mixture_meV_per_atom": 23}, "structure": {"cell": {"a": 4.693, "c": 23.018}, "sites": [["Sc", "6c", 0, 0, 0.1246], ["Sc", "6c", 0, 0, 0.3746], ["Pd", "6c", 0, 0, 0.2505], ["Zn", "3a", 0, 0, 0], ["Ga", "3b", 0, 0, 0.5]], "relaxed_in": "r²SCAN", "before_relaxation": {"source": "a calculated one from the Alexandria database", "space_group": "R-3m", "cell": {"a": 4.714, "c": 23.171}, "sites": [["Sc", "6c", 0, 0, 0.1245], ["Sc", "6c", 0, 0, 0.3747], ["Pd", "6c", 0, 0, 0.2503], ["Zn", "3a", 0, 0, 0], ["Ga", "3b", 0, 0, 0.5]]}}, "notes_on_the_results": {"notes": ["The formation energy is relative to hcp Sc (ferromagnetic in r²SCAN, unlike the real metal; the moments lower that metal by about 40 meV per Sc atom), fcc Pd (ferromagnetic in r²SCAN, unlike the real metal; the moments lower that metal by about 10 meV per Pd atom), hcp Zn and α-Ga.", "No lower state came from starting with parallel or opposed spins."]}, "run_times": {"relaxation_and_ground_state": ["The learned potential PET-MAD, first guess at the structure, which DFT may not use (8 atoms): 11 s on 4 vCPUs (AMD EPYC).", "r²SCAN single point, 11 runs: from 9 s (8 atoms, 64 k-points, spin-polarised) to 31 s (16 atoms, 128 k-points, spin-polarised, light settings) on 4 vCPUs (AMD EPYC), summing to 3.3 min.", "r²SCAN relaxation (8 atoms, 256 k-points, 5 steps): 19 s on 4 vCPUs (AMD EPYC).", "r²SCAN single point with band energies (8 atoms, 338 k-points, bands at 154 k-points): 21 s on 4 vCPUs (AMD EPYC).", "Together these used 17 vCPU-minutes."]}}